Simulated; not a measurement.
{"formula": "Rh2Ta9S6", "space_group": "P-62m", "property": "optical response and colour of a metal", "method": {"name": "r²SCAN", "program": "dft", "known_error": "In our tests on 21 metals, its reflectance near 633 nm missed the measured one by 4 percentage points in the median, but by 19 to 28 in copper, TiN and AuAl₂, and in an earlier test by 38 in VN."}, "notes": ["The spectrum is that of independent particles, without local fields or spin–orbit coupling. The free electrons' damping isn't calculated, but taken as 0.1 eV. The transitions between bands are smeared by 0.1 eV, and their lifetimes, which would smooth peaks and dips, are left out.", "A reflectance is a flat surface's at normal incidence, and the colour is that of its mirror reflection in daylight. They and ε are means over polarisations. The film is free-standing and has that mean ε, and the sunlight is AM1.5G. The sphere is far smaller than the wavelength, and a value for a range is a mean over photon energy.", "The lowest plasmon is taken as the first energy at which ε₁ rises through zero with an ε₂ under 2, or under 5 if that zero is sharp. The strongest peak of energy loss can lie far higher. Over 8 eV ε₁ often grazes zero, so the plasmon can be many eV wide, and another zero could have counted. Its energy hasn't been tested against measurement."], "values": {"unscreened_plasma_energy_of_free_electrons_eV": 1.92, "least_unscreened_plasma_energy_over_polarisations_eV": 1.17, "polarisation_of_plasmon_and_onset": "along c", "lowest_plasmon_eV": 21.56, "interband_onset_eV": null, "reflectance_percent": {"450 nm": 48, "550 nm": 47, "633 nm": 53, "650 nm": 53}, "permittivity_at_633_nm": {"ε1": 4.6, "ε2": 21}, "interband_ε2": {"0.5 eV": 29, "0.75 eV": 30, "1 eV": 26, "1.25 eV": 23, "1.5 eV": 22, "2 eV": 20, "3 eV": 15, "5 eV": 10}, "colour_CIELAB": {"L*": 75, "a*": 3, "b*": 1, "C*": 4}, "sunlight_absorbed_by_an_opaque_piece_percent": 49, "daylight_through_a_10_nm_film_percent": 25, "width_of_hyperbolic_range_eV": 0.0, "absorption_of_a_small_sphere_in_water_um2_per_um3": {"400 to 700 nm": 13, "700 to 1350 nm": 4.2}, "mean_interband_ε2_from_800_to_2500_nm": 26}, "structure": {"cell": {"a": 10.438, "c": 3.344}, "sites": [["Rh", "2c", "1/3", "2/3", 0], ["Ta", "3f", 0.4597, 0, 0], ["Ta", "6k", 0.1958, 0.7428, 0.5], ["S", "3f", 0.7069, 0, 0], ["S", "3g", 0.2797, 0, 0.5]], "relaxed_in": "r²SCAN", "starting_structure": "a guess, made by putting other elements into another crystal's structure, and relaxing or resizing it with learned potentials"}, "ground_state": {"method": "r²SCAN", "program": "dft", "energy_above_hull_meV_per_atom": 42, "magnetic_order": "none"}, "notes_on_the_results": {"notes": ["The free electrons' plasma energy is 1.92 eV (1.2 across c and 2.9 along c). The plasmon is given for light polarised along c, where the crystal conducts best. That polarisation's ε₁ first rises through zero at 0.60 eV, but with an ε₂ of 48 that is too damped to count as a plasmon. The lowest zero that is sharp, or has little loss, is the plasmon at 21.56 eV.", "For light polarised along c, the ε₂ of the transitions between bands is already over 1 at 0.3 eV, the lowest energy that is looked at, so no onset is given. A clear window, in which it stays under 1 just above the plasmon, is looked for only where the plasmon lies under 5 eV.", "At 633 nm, by axis, ε is 8.0 + 22i across c and −2.2 + 21i along c. Depending on the polarisation, it reflects 51% across c and 56% along c, a contrast of 6 points by the unrounded values.", "The absorption of a small sphere of it in water has no strong, clear peak between 0.5 and 5 eV, but rises to 42 μm² per μm³ by 5 eV. The sphere's plasmon needs ε₁ near −3.5 and a small ε₂.", "From 5.92 eV to 7.12 eV, ε₁ is negative for one polarisation and positive for another, and that is the widest of several such stretches. But to count as hyperbolic it has to be larger in size than ε₂ in both, and no such range is 0.05 eV wide. Within that stretch it comes nearest at 6.52 eV, where ε is 0.47 + 7.3i across c and −2.5 + 5.9i along c."]}, "run_times": {"this_property": ["r²SCAN single point with independent-particle optics (17 atoms, 325 k-points, 242 bands, k·p interpolation between the k-points): 4.8 min on 4 vCPUs (Intel Xeon)."]}}